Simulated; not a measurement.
{"formula": "Mg2GeO4", "space_group": "Fddd", "property": "spin–orbit splittings at the band edges", "method": {"name": "r²SCAN with spin–orbit coupling", "program": "dft", "known_error": "In our tests on 11 semiconductors with no atom heavier than tellurium, r²SCAN's split-off energies were typically 5% under the measured ones (in Carrier and Wei, arXiv:cond-mat/0403409), while its gaps are usually too narrow, and its spin splittings have had only one test against measurement (Sakano et al., arXiv:1205.3005)."}, "notes": ["The bands, and so the gap, were made self-consistent with spin–orbit coupling, with no atom moved.", "The crystal has an inversion, which with time reversal keeps every level twofold, so no band's spins are split.", "Coordinates of k are in the reciprocal axes of the conventional cell.", "The remaining notes are on the crystal's structure and ground state.", "The gap in r²SCAN is typically 20 to 30% too narrow, by our tests."], "structure": {"origin_choice": 2, "cell": {"a": 5.995, "b": 9.602, "c": 10.804}, "sites": [["Mg", "16f", 0.125, 0.4314, 0.125], ["Ge", "8a", 0.125, 0.125, 0.125], ["O", "32h", 0.0343, 0.2529, 0.4572]], "relaxed_in": "r²SCAN", "starting_structure": "a calculated one from the Alexandria database"}, "values": {"r²SCAN_gap_without_the_coupling_eV": 3.95, "r²SCAN_gap_with_the_coupling_eV": 3.95, "valence_top_at": "near k = (0, 0, 0.42)", "conduction_bottom_at": "Γ", "valence_spin_splitting_meV": 0, "valence_spin_splitting_coefficient_α_eV_Å": 0, "conduction_spin_splitting_meV": 0, "conduction_spin_splitting_coefficient_α_eV_Å": 0}, "measured": ["Measured on Mg2GeO4 (spinel, Fd-3m): optical gap 5.1 eV (film, spectroscopic ellipsometry)."], "ground_state": {"method": "r²SCAN", "program": "dft", "energy_above_hull_meV_per_atom": 127, "magnetic_order": "none"}, "notes_on_the_results": {"notes": ["Without the coupling, neither edge is a threefold level that lies clear of the other bands, so no split-off energy is given.", "The remaining notes are on the crystal's structure and ground state.", "The crystal lies 127 meV per atom above another structure of this formula, a measured one (COD 9010486) in space group Fd-3m."]}, "run_times": {"this_property": ["r²SCAN+SOC single point with band energies (14 atoms, 4×4×4 k-mesh, with a search for the band edges over many further k-points): 8 s on 16 vCPUs (AMD EPYC)."]}}